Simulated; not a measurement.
{"formula": "Ta2O5", "space_group": "Pmma", "property": "phonon spectrum", "method": {"name": "harmonic phonons by finite displacements in r²SCAN", "program": "Our DFT code for the forces and phonopy 4.13 for the interpolation, with our own scripts for the force constants and sums", "known_error": "In our tests of r²SCAN, 11 of 136 crystals with a measured structure had an imaginary mode, and in 7 crystals whose lowest mode was at 20i to 73i cm⁻¹, VASP's lay within 9 cm⁻¹ of it."}, "notes": ["The force constants are from frozen waves at 8 distinct wavevectors, on a superlattice that is at least 7 Å across.", "The LO–TO splitting is from Born charges and ε∞ found by perturbation theory in our DFT code with r²SCAN.", "The optical frequencies at Γ are without the shift of the longitudinal modes.", "The zone's boundary is listed only where a wave doubles the cell.", "The dispersion's lines are in the reciprocal axes of the conventional cell, and run from Γ up to the wave that doubles the primitive cell. A point with * is interpolated, which is least sure for the lowest branches, and can make a real mode imaginary. At ζ = 0 the longitudinal modes have their shift for that direction. On a superlattice under 10 Å across, a low mode with * can be off by half or more, as one was in our test of HfVGe. A mode with * that lies below the lowest calculated one may be the interpolation's own error.", "A negative frequency is an imaginary one.", "Wavevectors q are in the reciprocal axes of the conventional cell.", "The values leave out spin–orbit coupling.", "The remaining notes are on the crystal's structure and ground state.", "The gap in r²SCAN is typically 20 to 30% too narrow, by our tests."], "caution": "Some of these results are doubtful; see the notes after them.", "structure": {"cell": {"a": 7.337, "b": 3.841, "c": 6.178}, "sites": [["Ta", "2a", 0, 0, 0], ["Ta", "2e", 0.25, 0, 0.4677], ["O", "2b", 0, 0.5, 0], ["O", "2e", 0.25, 0, 0.1238], ["O", "2f", 0.25, 0.5, 0.4335], ["O", "4i", 0.0644, 0, 0.6871]], "relaxed_in": "r²SCAN", "starting_structure": "a calculated one from the Materials Project"}, "values": {"has_imaginary_modes": true, "most_imaginary_frequency_cm-1": -122, "most_imaginary_at": "q = (1/2, 0, 0)", "highest_frequency_cm-1": 1007, "optical_frequencies_at_gamma_cm-1": [-111, -80, -52, -47, 64, 70, 101, 131, 143, 151, 158, 185, 195, 205, 234, 241, 246, 266, 274, 288, 296, 301, 313, 342, 343, 412, 429, 430, 478, 484, 523, 526, 529, 562, 671, 700, 789, 858, 909], "highest_longitudinal_frequency_at_gamma_cm-1": 963, "frequencies_at_zone_boundary_cm-1": {"q = (1/2, 0, 0)": [-122, -122, -44, -44, 34, 34, 57, 57, 125, 125, 160, 160, 195, 195, 199, 199, 216, 216, 235, 235, 288, 288, 299, 299, 324, 324, 328, 328, 410, 410, 475, 475, 477, 477, 548, 548, 690, 690, 787, 787, 890, 890], "q = (0, 0, 1/2)": [-98, -47, -40, 58, 70, 71, 90, 98, 101, 127, 140, 158, 160, 177, 179, 205, 225, 234, 240, 245, 249, 262, 263, 302, 321, 325, 342, 372, 406, 440, 480, 503, 519, 525, 554, 577, 586, 665, 701, 833, 891, 926], "q = (0, 1/2, 1/2)": [-95, 56, 72, 85, 85, 99, 157, 169, 185, 190, 190, 198, 225, 258, 259, 271, 274, 282, 289, 299, 312, 324, 329, 336, 386, 413, 415, 422, 432, 438, 454, 477, 560, 638, 643, 656, 687, 690, 915, 958, 994, 1007], "q = (1/2, 1/2, 0)": [-65, -65, 104, 104, 121, 121, 161, 161, 167, 167, 170, 170, 197, 197, 250, 250, 281, 281, 292, 292, 328, 328, 373, 373, 388, 388, 403, 403, 437, 437, 443, 443, 588, 588, 671, 671, 688, 688, 942, 942, 999, 999], "q = (1/2, 0, 1/2)": [-54, -54, -44, -44, 65, 65, 72, 72, 130, 130, 175, 175, 176, 176, 206, 206, 225, 225, 234, 234, 265, 265, 275, 275, 312, 312, 342, 342, 436, 436, 492, 492, 506, 506, 542, 542, 688, 688, 724, 724, 919, 919], "q = (1/2, 1/2, 1/2)": [-31, -31, 76, 76, 91, 91, 173, 173, 186, 186, 218, 218, 222, 222, 231, 231, 281, 281, 294, 294, 320, 320, 342, 342, 408, 408, 420, 420, 444, 444, 446, 446, 607, 607, 657, 657, 686, 686, 931, 931, 1004, 1004], "q = (0, 1/2, 0)": [32, 34, 41, 42, 104, 112, 117, 128, 159, 167, 190, 190, 193, 227, 258, 272, 281, 283, 290, 299, 306, 326, 368, 380, 389, 393, 393, 396, 414, 429, 458, 476, 506, 628, 658, 676, 677, 702, 927, 956, 1000, 1003]}, "dispersion_cm-1": {"(ζ, 0, 0)": {"ζ = 0": [-106, -80, -52, -47, 0, 0, 0, 64, 71, 110, 143, 151, 158, 181, 194, 205, 234, 235, 246, 266, 274, 289, 294, 296, 301, 313, 342, 343, 412, 429, 430, 478, 484, 523, 526, 562, 671, 700, 789, 798, 858, 909], "ζ = 1/4*": [-114, -107, -46, -46, 17, 33, 46, 67, 106, 106, 152, 157, 160, 189, 205, 205, 226, 234, 240, 242, 285, 288, 290, 308, 309, 310, 338, 339, 408, 422, 444, 477, 480, 508, 535, 558, 678, 698, 788, 793, 869, 905], "ζ = 5/12*": [-124, -117, -45, -44, 30, 38, 51, 61, 122, 122, 156, 162, 185, 192, 199, 214, 214, 219, 234, 238, 288, 289, 295, 303, 319, 322, 330, 333, 408, 413, 464, 477, 477, 487, 544, 552, 686, 693, 787, 789, 883, 896], "ζ = 1/2": [-122, -122, -44, -44, 34, 34, 57, 57, 125, 125, 160, 160, 195, 195, 199, 199, 216, 216, 235, 235, 288, 288, 299, 299, 324, 324, 328, 328, 410, 410, 475, 475, 477, 477, 548, 548, 690, 690, 787, 787, 890, 890]}, "(0, ζ, 0)": {"ζ = 0": [-111, -80, -47, 0, 0, 0, 30, 64, 71, 101, 131, 151, 158, 185, 195, 205, 234, 241, 246, 266, 274, 289, 296, 300, 313, 342, 343, 385, 412, 429, 430, 484, 492, 523, 526, 529, 671, 700, 789, 858, 909, 963], "ζ = 1/4*": [-70, -19, 34, 45, 77, 106, 156, 157, 169, 174, 175, 179, 197, 204, 206, 221, 224, 233, 248, 259, 262, 292, 342, 343, 361, 364, 404, 405, 407, 422, 434, 490, 519, 593, 632, 642, 665, 693, 841, 891, 940, 980], "ζ = 1/2": [32, 34, 41, 42, 104, 112, 117, 128, 159, 167, 190, 190, 193, 227, 258, 272, 281, 283, 290, 299, 306, 326, 368, 380, 389, 393, 393, 396, 414, 429, 458, 476, 506, 628, 658, 676, 677, 702, 927, 956, 1000, 1003]}, "(0, 0, ζ)": {"ζ = 0": [-111, -52, -47, 0, 0, 0, 33, 64, 71, 101, 131, 143, 158, 185, 195, 205, 219, 241, 245, 266, 274, 284, 289, 296, 301, 340, 343, 376, 412, 429, 478, 484, 523, 526, 529, 562, 584, 671, 700, 858, 909, 910], "ζ = 1/4*": [-72, -47, -43, -9, 42, 58, 70, 77, 93, 102, 128, 141, 166, 178, 182, 215, 225, 237, 241, 244, 256, 264, 296, 310, 313, 326, 337, 373, 408, 437, 480, 493, 521, 526, 552, 558, 585, 668, 702, 843, 901, 920], "ζ = 1/2": [-98, -47, -40, 58, 70, 71, 90, 98, 101, 127, 140, 158, 160, 177, 179, 205, 225, 234, 240, 245, 249, 262, 263, 302, 321, 325, 342, 372, 406, 440, 480, 503, 519, 525, 554, 577, 586, 665, 701, 833, 891, 926]}}, "density_of_states": {"bin_width_cm-1": 100, "percent_of_modes": [8, 19, 21, 12, 12, 5, 9, 1, 2, 6, 0], "percent_imaginary": 3.9}, "mean_frequency_cm-1": null, "zero_point_energy_meV_per_atom": null, "vibrational_entropy_J_per_K_mol_atoms": null, "isochoric_heat_capacity_J_per_K_mol_atoms": null}, "ground_state": {"method": "r²SCAN", "program": "our DFT code", "energy_above_hull_meV_per_atom": 43, "magnetic_order": "none"}, "notes_on_the_results": {"notes": ["There are imaginary modes at 7 of the 8 wavevectors that were calculated. The lowest calculated mode is 122i cm⁻¹ at q = (1/2, 0, 0). It has 87% of its kinetic energy on O and 13% on Ta. O moves furthest. So the crystal would distort at 0 K, unless zero-point motion prevents it. Heat can make such a structure stable, which harmonic phonons can't show.", "The sums over the modes don't count as values, since they need every mode to be real. With every imaginary mode, which is 3.9% of all, taken as a real one of the same size, the sums over the zone give a mean frequency of 359 cm⁻¹, a zero-point energy of 66.7 meV per atom, and at 298 K an entropy of 21.6 and a heat capacity of 19.0 J/(K·mol of atoms).", "The remaining notes are on the crystal's structure and ground state.", "The crystal lies 43 meV per atom above another structure of this formula, one built by analogy with a form of Nb₂O₅, in space group C2/c.", "Another structure of this formula, one from the Materials Project in space group C2/m, lies 29 meV per atom below the crystal."]}, "run_times": {"this_property": ["Our DFT code, r²SCAN single point, 19 runs (14 atoms, 96 k-points): 18 to 33 s each on 4 vCPUs (AMD EPYC), summing to 8.9 min.", "Our DFT code, r²SCAN single point, 49 runs (28 atoms, 48 k-points): 11 to 33 s each on 16 vCPUs, summing to 13 min.", "Our DFT code, r²SCAN DFPT permittivity and Born charges with their ground state (14 atoms, 48 k-points, further k-points of its own for the field's response): 12 s on 16 vCPUs (AMD EPYC).", "phonopy, phonon spectrum and thermal properties from given force constants (14 atoms): 3 s on 4 vCPUs (AMD EPYC).", "phonopy, phonon density of states from given force constants (14 atoms): 3 s on 4 vCPUs (Intel Xeon).", "phonopy, phonon dispersion from given force constants (14 atoms): 2 s on 4 vCPUs (AMD EPYC).", "Together these used 4.2 vCPU-hours."]}}